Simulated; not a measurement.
{"material": "amorphous Al₂O₃", "defect": "interstitial Na", "method": "These results are calculated by density functional theory, in the hybrid HSE06 unless a key names another functional. The film is modelled by 6 periodic cells, with no surface, which were chosen from 8 for a low energy and a wide gap. First the learned potential PET-MAD-S 1.6 quenched them from the melt at about 60 K/ps, with springs to keep hot anions from pairing. r²SCAN then aged each by keeping whichever of over 100 local disturbances lowered it, and r²SCAN+rVV10 relaxed it to zero stress. Plain r²SCAN then relaxed its atoms once more. Each site is a random hollow of a cell. The film only relaxes about the defect, and isn't melted or annealed with it, so an impurity that was there during growth may be bonded otherwise. The search can move the defect by a bond or more, and to another place at each charge. Our plane-wave PAW DFT code relaxed each charge at fixed volume and spin, first in r²SCAN (500 eV) from distorted starts and from the neighbouring charges' structures, and then in HSE06 (450 eV) from the best of those, at the k-point (¼, ¼, ¼), with Γ too for the band edges. Spin–orbit coupling and zero-point motion are left out. Charged cells have Kumagai and Oba's correction, and vertical levels that of Gake et al., both in our own code, with the film's dielectric constants from perturbation theory in r²SCAN, at Γ in one to three of its cells.", "known_error": "In our tests, mostly on vacancies, H and main-group guests in oxides and nitrides, a site's thermodynamic level in HSE06 moved by 0.05 eV in VASP at the same structures (root mean square), by 0.2 in a cell four times as large, and by 0.2 with 60% more starts, which moved a mean of six sites by 0.1. Most hardly moved, and a few by 1 eV or more. Those starts moved HSE06's vertical levels by 0.4 eV, and formation energies in both HSE06 and r²SCAN by 0.2, apart from two sites in Si₃N₄. Where we compared them, HSE06's gaps of such cells lay from about 1.5 eV under measured ones (SiO₂ and AlN) to about 1 over (Nb₂O₅), so whether a level near an edge is in a real film's gap isn't settled.", "check_against_measurements": "In HSE06, eleven vertical levels in amorphous oxides were 0.9 eV from measured absorption, photoemission and detrapping energies (root mean square), which misses our bar of 0.6, though an absorption also has the attraction that these leave out. The error in a change was 1.2 eV, against 2.1 for predicting none. HSE06's thermodynamic levels in two silicate glasses failed against redox potentials in melts: under 80% of pairs were in order, and changes were worse than predicting none. A melt compensates each charge and these cells don't, and the errors follow the defect's charge, by about 1 eV for each unit.", "definitions": "A level is the Fermi level at which two relaxed charges are equal in energy, whatever barrier lies between them. A vertical level keeps the atoms of its first charge, and has no attraction between electron and hole. Each method's edges are its own highest filled and lowest empty levels of the same cell with nothing added. They can be tail states, and they and the film's own traps can lie on the miscoordinated atoms that a fast quench leaves. U is the level at which a charge gains an electron less that at which it loses one. It is given only at sites where every carrier is on or beside the defect, and the spin on the Na changes in both steps with no bond between anions made or broken, so its mean needn't be the difference of the mean levels. A carrier counts as spread if under about half of it lies in a sphere of 15 atoms' volume. So small a cell can't hold a shallow, hydrogen-like state. A state with no unpaired electron is spin-restricted. Each method has its own state of each charge, which is the lowest that it found, except that one with a spread carrier has to be 0.7 eV lower to count, and one with a carrier trapped elsewhere 0.5 eV. Charges that weren't tried can be lower, as the film itself can trap further carriers. A bond is any contact within 0.45 Å of the covalent radii's sum that no third atom bridges at over 80°. Formation energies have the Fermi level at the method's own valence edge, and exchange atoms with bcc Na. They leave out what the glass itself gained, where undoing the defect shows a gain. If the Na held all the change, its formal valence would be the charge. An atom's spin or share is that in its Voronoi cell.", "charges_tried": ["+1", "0"], "site": "5 of 6", "place_angstrom": [7.27, 10.32, 0.11], "the_host_cells_atoms_by_number_of_bonds_in_r2scan": {"Al": {"4": 24, "5": 18, "6": 2}, "O": {"2": 4, "3": 58, "4": 4}}, "structure_before_relaxing_made_from_the_r2scan_host": {"lattice_angstrom": [[10.76, 0.053, -0.124], [0.053, 10.451, 0.085], [-0.123, 0.085, 10.452]], "positions_angstrom": {"Al1": [5.57, 2.21, 2.63], "Al2": [6.56, 7.58, 10.44], "Al3": [8.26, 2.24, 7.97], "Al4": [1.29, 0.27, 4.81], "Al5": [3.82, 8.8, 1.04], "Al6": [1.55, 2.89, 6.32], "Al7": [9.18, 9.46, 0.87], "Al8": [4.74, 8.93, 8.48], "Al9": [1.46, 7.59, 5.53], "Al10": [5.71, 5.03, 8.74], "Al11": [4.79, 2.95, 6.31], "Al12": [0.52, 2.79, 3.82], "Al13": [7.01, 4.79, 1.19], "Al14": [9.42, 7.19, 7.05], "Al15": [5.37, 8.27, 4.06], "Al16": [2.75, 3.85, 2.06], "Al17": [10.48, 10.25, 8.64], "Al18": [10.44, 5.08, 5.86], "Al19": [2.83, 6.94, 2.74], "Al20": [4.54, 10.47, 5.92], "Al21": [7.46, 10.22, 8.78], "Al22": [10.41, 4.63, 1.31], "Al23": [8.62, 9.51, 6.16], "Al24": [3.4, 6.16, 10.21], "Al25": [3.14, 4.82, 4.74], "Al26": [3.12, 3.59, 9.37], "Al27": [5.78, 2.25, 10.0], "Al28": [2.93, 1.21, 8.31], "Al29": [8.92, 5.18, 9.27], "Al30": [6.13, 7.31, 6.44], "Al31": [8.54, 0.95, 3.16], "Al32": [6.01, 5.14, 3.85], "Al33": [3.06, 6.56, 7.48], "Al34": [6.32, 10.14, 1.97], "Al35": [1.05, 0.19, 1.58], "Al36": [1.97, 8.87, 8.66], "Al37": [7.49, 4.44, 6.65], "Al38": [0.41, 7.01, 9.93], "Al39": [7.26, 1.35, 5.45], "Al40": [3.32, 0.72, 3.01], "Al41": [8.61, 3.69, 3.66], "Al42": [7.81, 7.52, 2.64], "Al43": [0.09, 2.44, 9.64], "Al44": [0.0, 8.19, 3.4], "O45": [5.49, 1.46, 5.67], "O46": [1.37, 1.04, 3.14], "O47": [6.76, 8.82, 3.2], "O48": [6.01, 1.39, 1.1], "O49": [0.59, 1.65, 5.54], "O50": [2.71, 6.13, 5.79], "O51": [1.42, 7.17, 3.69], "O52": [3.29, 5.27, 3.04], "O53": [8.05, 2.66, 6.27], "O54": [7.42, 4.56, 4.71], "O55": [8.45, 0.11, 4.7], "O56": [7.04, 1.45, 9.08], "O57": [8.14, 3.91, 8.41], "O58": [0.55, 8.76, 9.71], "O59": [2.18, 8.19, 7.05], "O60": [5.66, 6.67, 4.78], "O61": [8.12, 8.06, 0.96], "O62": [2.06, 6.72, 9.09], "O63": [5.58, 8.93, 0.88], "O64": [3.78, 5.03, 8.49], "O65": [10.69, 9.37, 1.88], "O66": [9.83, 6.63, 8.74], "O67": [9.94, 9.14, 7.24], "O68": [5.09, 0.41, 3.1], "O69": [5.96, 3.98, 10.24], "O70": [1.73, 2.61, 9.02], "O71": [7.2, 2.04, 3.66], "O72": [0.63, 9.15, 4.82], "O73": [3.06, 0.19, 4.79], "O74": [4.6, 7.49, 7.51], "O75": [3.69, 2.42, 2.53], "O76": [8.96, 9.92, 9.63], "O77": [0.31, 1.04, 0.32], "O78": [3.44, 9.02, 9.66], "O79": [9.87, 1.58, 8.32], "O80": [6.56, 5.89, 7.41], "O81": [1.49, 0.12, 8.21], "O82": [6.68, 6.2, 2.35], "O83": [2.82, 10.17, 1.64], "O84": [3.09, 4.43, 0.42], "O85": [3.17, 2.38, 6.88], "O86": [5.46, 9.03, 5.64], "O87": [3.96, 8.22, 3.06], "O88": [7.87, 7.94, 6.38], "O89": [8.11, 0.08, 1.75], "O90": [8.69, 4.37, 1.95], "O91": [10.12, 4.03, 10.1], "O92": [0.2, 6.18, 1.0], "O93": [7.58, 5.92, 10.23], "O94": [5.14, 6.53, 10.01], "O95": [4.21, 10.43, 7.67], "O96": [2.98, 7.2, 1.03], "O97": [8.94, 5.47, 6.64], "O98": [10.19, 4.22, 4.36], "O99": [4.72, 4.14, 5.0], "O100": [0.75, 4.2, 7.04], "O101": [7.59, 0.22, 7.0], "O102": [0.03, 6.78, 6.06], "O103": [9.26, 7.51, 3.5], "O104": [5.93, 3.94, 2.46], "O105": [5.82, 3.59, 7.51], "O106": [4.11, 2.1, 9.4], "O107": [0.99, 3.67, 2.22], "O108": [6.44, 8.82, 8.99], "O109": [2.01, 3.51, 4.68], "O110": [9.7, 2.19, 3.15], "Na111": [7.27, 10.32, 0.11]}}, "gap_in_hse06_ev": 5.31, "gap_in_r2scan_ev": 4.22, "levels": [{"charges": "+1/0", "above_valence_edge_in_hse06_ev": 4.99, "below_conduction_edge_in_hse06_ev": 0.32, "above_valence_edge_in_r2scan_ev": 4.13, "notes_on_hse06": ["Here a carrier lies mainly on the film's atoms beyond the defect's first neighbours at charge 0, in a trap that the film has anyway or that the defect made."]}], "states_in_hse06": [{"charge": "+1", "unpaired_electrons": 0, "lowest_of_the_charges_tried_at_fermi_levels": "below 4.99 eV", "formation_energy_in_r2scan_ev": -1.15, "correction_included_in_hse06_ev": 0.24, "bonds_of_the_added_Na": "O at 2.00, O at 2.18, O at 2.22, O at 2.30, O at 2.44, O at 2.55 Å", "unpaired_electrons_tried_in_either_method": [0], "starts": {"HSE06": 2, "r²SCAN": 7}, "largest_force_ev_per_angstrom": 0.024, "relaxed_positions_of_atoms_that_moved_over_0.15_angstrom": {"Al2": [6.66, 7.47, 10.33], "Al3": [8.17, 2.03, 7.95], "Al21": [8.05, 9.31, 7.84], "Al23": [9.5, 8.97, 5.27], "Al39": [7.35, 1.18, 5.51], "Al44": [-0.04, 7.6, 2.64], "O51": [1.4, 7.31, 3.6], "O55": [8.58, -0.03, 4.65], "O56": [7.03, 1.76, 9.2], "O57": [8.26, 3.83, 8.34], "O65": [10.7, 9.24, 1.68], "O69": [5.87, 4.11, 10.29], "O72": [0.51, 9.24, 5.06], "O76": [8.91, 9.77, 9.46], "O80": [6.67, 5.91, 7.52], "O92": [0.05, 6.35, 1.25], "O100": [0.89, 4.37, 6.93], "O101": [7.56, 0.37, 7.09], "O102": [-0.13, 6.9, 5.92], "O103": [9.29, 7.8, 3.56], "O108": [6.55, 8.59, 8.78], "Na111": [6.89, 10.29, -0.43]}}, {"charge": "0", "unpaired_electrons": 1, "carriers": "some trapped elsewhere in the film", "lowest_of_the_charges_tried_at_fermi_levels": "above 4.99 eV", "formation_energy_in_r2scan_ev": 2.98, "bonds_of_the_added_Na": "O at 2.00, O at 2.15, O at 2.24, O at 2.31, O at 2.44, O at 2.49 Å", "atoms_with_most_spin": [{"atom": "Al44", "spin": 0.31, "from_the_added_atom_angstrom": 5.5, "bonds": "O at 1.79, O at 1.87, O at 1.90, O at 1.93 Å"}, {"atom": "Al22", "spin": 0.15, "from_the_added_atom_angstrom": 6.3, "bonds": "O at 1.82, O at 1.82, O at 1.84, O at 1.90 Å"}, {"atom": "O92", "spin": 0.11, "from_the_added_atom_angstrom": 5.8, "bonds": "Al at 1.80, Al at 1.90, Al at 1.93 Å"}], "unpaired_electrons_tried_in_either_method": [1], "starts": {"HSE06": 2, "r²SCAN": 23}, "largest_force_ev_per_angstrom": 0.031, "relaxed_positions_of_atoms_that_moved_over_0.15_angstrom": {"Al2": [6.66, 7.47, 10.34], "Al3": [8.22, 2.07, 7.98], "Al17": [10.63, 10.49, 9.0], "Al21": [8.11, 9.3, 7.84], "Al22": [10.33, 4.73, 1.46], "Al23": [9.56, 9.08, 5.21], "Al27": [5.79, 2.39, 10.07], "Al35": [1.04, 0.02, 1.56], "Al39": [7.37, 1.2, 5.57], "Al44": [-0.13, 7.41, 2.66], "O51": [1.39, 7.31, 3.6], "O56": [7.15, 1.8, 9.3], "O57": [8.28, 3.88, 8.34], "O65": [10.69, 9.17, 1.69], "O67": [9.77, 8.98, 7.07], "O69": [5.88, 4.11, 10.3], "O72": [0.57, 9.25, 5.06], "O76": [8.99, 9.77, 9.49], "O77": [0.32, 0.88, 0.22], "O88": [7.77, 7.94, 6.6], "O91": [10.16, 4.14, 10.22], "O92": [0.23, 6.38, 1.07], "O101": [7.59, 0.39, 7.16], "O103": [9.27, 7.99, 3.7], "O108": [6.57, 8.63, 8.85], "Na111": [6.96, 10.31, -0.41]}}]}